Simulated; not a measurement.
{"formula": "KAg2PS4", "space_group": "I-42m", "property": "the gap in a hybrid made for molecules, with unscreened exchange at long range", "method": {"name": "a long-range corrected hybrid, starting from the crystal as relaxed in r²SCAN", "program": "dft", "settings": {"hybrid": "CAM-B3LYP"}, "run_in": "CAM-B3LYP", "as_run": ["The DFT code calculated the crystal as relaxed in r²SCAN, with no atom moved, in CAM-B3LYP, which has 19% exact exchange at short range and 65% at long range, with parameters fitted to molecules."], "in_general": "CAM-B3LYP (Yanai et al., 2004) and LC-ωPBE (Vydrov and Scuseria, 2006) lack a crystal's screening. Spin–orbit coupling and zero-point motion are left out. Allowing for those, in our tests CAM-B3LYP's gaps were 1 to 3 eV too wide in semiconductors and main-group oxides, and LC-ωPBE's 4 to 5, reaching 5 and 7 with partly filled d shells. CAM-B3LYP was within about 1 eV in alkali halides and alkaline-earth fluorides. The DFT code gives the levels and the moments. Our own scripts find the band edges, taking levels between the k-mesh's points from a like hybrid of shorter range."}, "notes": ["The DFT code calculated the crystal as relaxed in r²SCAN, with no atom moved, in CAM-B3LYP, which has 19% exact exchange at short range and 65% at long range, with parameters fitted to molecules."], "values": {"band_gap_by_CAM-B3LYP_in_eV": 5.06}, "structure": {"cell": {"a": 6.632, "c": 8.247}, "sites": [["K", "2a", 0, 0, 0], ["Ag", "4d", 0, 0.5, 0.25], ["P", "2b", 0, 0, 0.5], ["S", "8i", 0.1813, 0.1813, 0.3601]], "relaxed_in": "r²SCAN", "starting_structure": "a measured one from the Crystallography Open Database"}, "notes_on_the_results": {"notes": ["Band gap (CAM-B3LYP): 5.06 eV, indirect, from the zone-boundary point k = (0, 0, 1) to Γ. The least direct gap is 5.70 eV, at the zone-boundary point k = (0, 0, 1). r²SCAN's own gap is 1.61 eV, and its least direct gap is 2.08 eV. Here k is in the reciprocal axes of the conventional cell."]}, "run_times": {"this_calculation": ["CAM-B3LYP single point (8 atoms, 75 k-points): 28 s on 16 vCPUs (AMD EPYC).", "The DFT code, double-range-separated hybrid single point with band energies (8 atoms, 75 k-points, bands at 3 k-points): 45 s on 16 vCPUs (AMD EPYC).", "Together these used 19 vCPU-minutes."]}}